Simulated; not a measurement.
{"formula": "NaPuO2(CO3)", "space_group": "P6_3/mmc", "property": "magnetic ordering temperature, exchange couplings and magnons", "method": {"name": "r²SCAN+U (U = 1 eV on Pu) fit to collinear orders' energies, with a classical Monte Carlo", "program": "The DFT code and UppASD 6.0.2", "known_error": "Our tests had too few crystals with such spins to give its error."}, "notes": ["These values belong to the calculated collinear order, which may well not be the real one, and another order would have others.", "The couplings are from the energies of collinear orders, with the relaxed crystal held. 11 runs were made, in cells of up to 32 atoms. The k-meshes have 24 to 75 points.", "The Curie–Weiss temperature is much rougher than an ordering temperature, and can have the wrong sign where couplings compete.", "With the same couplings, quantum spins S would have mean-field and Curie–Weiss temperatures (S + 1)/S times as large as these classical ones.", "With a U the couplings and magnons may still be too strong. Classical spins order too low, which can hide that in the temperature.", "The remaining notes are on the crystal's structure and ground state.", "With spin–orbit coupling a gap in r²SCAN+U is usually too narrow, so it needn't be nearer the real one than the gap without.", "r²SCAN+U can choose the wrong magnetic order, or give one to a crystal that really has none."], "caution": "Some of these results are doubtful; see the notes after them.", "structure": {"cell": {"a": 5.053, "c": 9.228}, "sites": [["Na", "2a", 0, 0, 0], ["Pu", "2c", "1/3", "2/3", 0.25], ["C", "2d", "1/3", "2/3", 0.75], ["O", "4f", "1/3", "2/3", 0.0554], ["O", "6h", 0.8134, 0.6268, 0.25]], "relaxed_in": "r²SCAN+U (U = 1 eV on Pu)", "starting_structure": "a calculated one, made by putting other elements into a structure from the Materials Project or the Crystallography Open Database and relaxing it with the learned potential PET-OMat"}, "values": {"neel_temperature_K": null}, "ground_state": {"method": "r²SCAN+U", "program": "dft", "energy_above_hull_meV_per_atom": 13, "magnetic_order": "antiferromagnetic"}, "notes_on_the_results": {"notes": ["Because of the f moments of Pu, none of the figures below is given as a value.", "They are fitted to E = −Σ J e·e over pairs of unit vectors, so a positive J favours parallel spins. There are 4 couplings, out to 9.2 Å, which take in those of longer bonds. The fit has no separate term for 2 bonds within that reach, the shortest at 8.75 Å, so their couplings are either missing or taken in by others. The fit misses the energies by 0.00 meV per spin, where those energies span 1.1 meV per spin. The spins are Pu 3.0 μB, by the orders' net moments. Spin–orbit coupling is left out, and the functional describes the f moments of Pu badly, so what follows may be far from the truth.", "The chief couplings in meV, each with the first atom's number of such neighbours and how their spins lie: Pu–Pu −0.19 (6 at 5.05 Å, 67% opposed), −0.09 (6 at 5.46 Å, 67% opposed), 0.00 (6 at 7.44 Å, parallel), −0.01 (2 at 9.23 Å, parallel).", "All of one atom's couplings add up to: Pu +0.53 meV. In such a sum each counts as positive where it favours this order. In the model, parallel spins lie 1.1 meV per spin above this order, with the structure held.", "Cooled in UppASD, the model ends in a spiral or canted state, 0.04 meV per spin below this order. That gain is 12.1% of the cooled state's energy. In that state the Pu–Pu pairs at 5.05 Å that are parallel in this order have a mean cosine of −0.50, and the Pu–Pu pairs at 5.05 Å that are opposed in this order have a mean cosine of −0.50.", "In a classical Monte Carlo (UppASD) the cooled state orders at 0.72 K, against 2.3 K in mean field. That state isn't the collinear order that was calculated. The Curie–Weiss temperature is −6.6 K for these classical spins.", "The remaining notes are on the crystal's structure and ground state.", "The crystal lies 13 meV per atom above another structure of this formula, one built by analogy with a form of NaNpCO₅, in space group Pmn2_1.", "The ground state's moments on plutonium are the spins alone, without the orbital moments that spin–orbit coupling brings. The real moments on plutonium, and their order, may be quite different, or they may vanish."]}, "run_times": {"this_property": ["r²SCAN+U single point, 9 runs (spin-polarised): from 29 s (16 atoms, 75 k-points) to 3.2 min (32 atoms, 50 k-points) on 4 vCPUs (Intel Xeon), summing to 15 min.", "r²SCAN+U single point, 2 runs (32 atoms, spin-polarised): 28 s (24 k-points) and 45 s (50 k-points) on 16 vCPUs (Intel Xeon).", "UppASD, classical Heisenberg Monte Carlo temperature scan with the model's ground state (4 spins and 40 couplings per cell, supercells of some thousands of spins): 32 s on 16 vCPUs (AMD EPYC).", "Together these used 87 vCPU-minutes."]}}